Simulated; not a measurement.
{"formula": "KMnF3", "space_group": "Pm-3m", "property": "the thermal expansion, the Grüneisen parameter, and the volume and bulk modulus when warm", "method": {"name": "quasi-harmonic phonons, starting from the crystal as relaxed in r²SCAN+U (U = 1.7 eV on Mn)", "program": "The DFT code; the learned potential PET-OMat; the learned potential PET-MAD", "settings": {"functional": "r2SCAN+U", "axes": false}, "run_in": "r²SCAN+U", "in_general": "Phonons at a few wavevectors are calculated with the crystal pulled and pushed, after relaxing it in the chosen functional. Grüneisen's relation gives the expansion, at the volume of 0 K. Further anharmonicity and magnetic disorder are left out. For 50 simple crystals at 300 K, PBEsol and r²SCAN were typically 5–10% off measurement, and one time in ten a quarter off (Adachi, 2009; Corruccini and Gniewek, 1961; others). The DFT code gives the forces and stresses. Our own scripts take the compliance and the phonons by finite differences, and sum over the modes. Learned potentials, on structures that they relaxed, usually guide the choice of wavevectors and swelling."}, "values": {"mean_linear_thermal_expansion_at_300_K_by_r²SCAN+U_in_10⁻⁶/K": null, "mean_linear_thermal_expansion_from_300_to_1000_K_by_r²SCAN+U_in_10⁻⁶/K": null, "mean_Grüneisen_parameter_at_300_K_by_r²SCAN+U": null, "thermal_pressure_coefficient_at_300_K_by_r²SCAN+U_in_MPa/K": null, "Reuss_bulk_modulus_at_300_K_by_r²SCAN+U_in_GPa": null, "heat_capacity_at_constant_pressure_at_300_K_by_r²SCAN+U_in_J/(K·mol_of_atoms)": null, "volume_at_300_K_with_vibrations_by_r²SCAN+U_in_Å³_per_atom": null, "mean_linear_thermal_expansion_at_300_K_in_the_full_quasi-harmonic_approximation_by_r²SCAN+U_in_10⁻⁶/K": null, "share_of_the_positive_part_of_the_expansion_at_300_K_that_modes_with_a_negative_Grüneisen_parameter_cancel_by_r²SCAN+U_in_%": null}, "structure": {"cell": {"a": 4.197}, "sites": [["K", "1a", 0, 0, 0], ["Mn", "1b", 0.5, 0.5, 0.5], ["F", "3c", 0, 0.5, 0.5]], "relaxed_in": "r²SCAN+U (U = 1.7 eV on Mn)", "starting_structure": "a measured one from the Crystallography Open Database"}, "notes_on_the_results": {"notes": ["Thermal expansion, quasi-harmonic to first order, in the DFT code with r²SCAN+U. The expansion isn't settled, since in the learned potential PET-OMat, which relaxes the structure in place of DFT, the crystal has an imaginary mode of 57i cm⁻¹ at rest or under a slight strain, and in DFT too a frozen phonon at q = (1/2, 1/2, 1/2) that moves F the furthest lowers its energy, by 1.3 meV per atom with nothing relaxed. In a magnet that may only mean that small shifts of the atoms put the electrons in another state, or in a metal that the functional overstates the moments. Here q is in the reciprocal axes of the conventional cell."]}, "run_times": {"this_calculation": ["The learned potential PET-OMat, relaxation, and quasi-harmonic phonons in supercells (5-atom unit cell): 34 s on 4 vCPUs (AMD EPYC).", "The learned potential PET-OMat, search for soft phonons and shears in small supercells, with nothing relaxed (10-atom unit cell, 13 irreducible q-points): 27 s on 4 vCPUs (AMD EPYC).", "The learned potential PET-MAD, search for soft phonons and shears in small supercells, with nothing relaxed (10-atom unit cell, 13 irreducible q-points): 41 s on 4 vCPUs (AMD EPYC).", "r²SCAN+U single point, 4 runs (spin-polarised): from 5 s to 15 s (both of those: 10 atoms, 7×7×7 k-mesh) on 16 vCPUs, summing to 33 s.", "r²SCAN+U single point, 4 runs (spin-polarised): from 8 s (10 atoms, 7×7×7 k-mesh) to 20 s (40 atoms, 16 k-points) on 4 vCPUs (AMD EPYC), summing to 50 s.", "Together these used 19 vCPU-minutes."]}}